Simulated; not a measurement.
{"formula": "ScAsO4", "space_group": "I4_1/amd", "property": "point defect", "of": {"defect": "Sc on As's site"}, "method": {"name": "DD-RSH-CAM supercell at one k-point, with the atoms held where r²SCAN left them after a search in PBEsol, and corrected for its size", "program": "VASP 6.6.1, with our DFT code for the band gap and the permittivities, and pydefect 0.10.1 for the correction", "known_error": "This sort of defect wasn't checked systematically, but donors' levels deeper than 0.1 eV were 0.4 eV from measured ones on average, and anion vacancies' 0.2 eV."}, "notes": ["Charges from +4 to −2 were calculated, in a supercell of 72 atoms whose images lie 9.5 Å apart. There, at one mean-value k-point, away from Γ, VASP relaxed 30 defect structures with PBEsol, and then, with r²SCAN, the best at each charge that the defect held. A relaxation stops, often at its first step in the second functional, once it is predicted to gain under 4 meV more in the first or 8 meV in the second, and that gain is counted. One that runs out of steps may have up to 50 meV left. The size correction (after Kumagai and Oba) uses a static permittivity of 11.9 to 14.4 by axis.", "Where Sc has a partly filled d or f shell, its levels are less sure, since its structures and spins come from semilocal functionals, and a hybrid too can misplace such a shell.", "Only the nearest neighbours are listed, so longer bonds may be left out.", "In our tests on nine oxides of Zn, Cd or main-group metals, DD-RSH-CAM's gap was always wider than the measured one, by 0.7 eV on average. So this gap may be too wide, and levels may lie nearer one edge or both than is given.", "The remaining notes are on the crystal's structure and ground state.", "The gap in r²SCAN is typically 20 to 30% too narrow, by our tests."], "caution": "Some of these results are doubtful; see the notes after them.", "structure": {"origin_choice": 2, "cell": {"a": 6.725, "c": 6.119}, "sites": [["Sc", "4a", 0, 0.75, 0.125], ["As", "4b", 0, 0.25, 0.375], ["O", "16h", 0, 0.0631, 0.1918]], "relaxed_in": "r²SCAN", "starting_structure": "a calculated one from the Materials Project"}, "values": {"host_band_gap_eV": 7.68, "stable_charges": null, "transition_levels": [{"charges": "+3/+1", "above_valence_band_eV": null, "below_conduction_band_eV": null}, {"charges": "+1/-2", "above_valence_band_eV": null, "below_conduction_band_eV": null}]}, "ground_state": {"method": "r²SCAN", "program": "our DFT code", "energy_above_hull_meV_per_atom": 0, "magnetic_order": "none"}, "notes_on_the_results": {"notes": ["VASP then ran DD-RSH-CAM on seven of the defect's structures and on the perfect cell, with the atoms held. Those are the states that were stable in r²SCAN or might become so, with any other spin that lay lowest in PBEsol but that neither of the two could hold, and the hybrid hasn't tested any other charge. The valence-band top is the perfect cell's highest level, moved by r²SCAN's step from its k-point to the true top, and the gap of 7.7 eV is DD-RSH-CAM's by our DFT code. DD-RSH-CAM's share of exact exchange falls from 100% at short range to 26% at long range, which is the inverse of the crystal's electronic permittivity, and is half way between at 0.3 Å.", "The study in r²SCAN has these doubts. The closed shell at a charge of 0 came out unstable beside a stable open one, from whose structure it wasn't started. So a lower form or spin of it may have been missed, and its energy and levels aren't settled. The hybrid ran only on its structures, so a level beside a charge of 0 isn't settled here either.", "At a charge of +2 it was run only without spin, between two states that have spin. So a lower state there may have been missed, and the level that skips it isn't settled.", "As the Fermi level rises through the gap, the defect's charge seems to go from +3 to +1, then −2. (+3/+1) isn't settled, and came out 2.63 eV above the valence-band top and 5.06 eV below the conduction-band bottom. It takes more than one electron at once, but there the charge +2 lies 0.10 eV higher, so near that a negative U isn't shown. (+1/−2) isn't settled, and came out 3.20 eV above the valence-band top and 4.48 eV below the conduction-band bottom. It takes more than one electron at once (negative U), and there the charge 0 lies 0.58 eV higher and −1 lies 0.01 eV higher.", "Counting from the valence-band top, the study from r²SCAN's energies, in HSE06's gap of 6.0 eV, has (+3/+2) at 1.50 eV; (+2/+1) at 1.57 eV; (+1/−2) at 2.04 eV. That puts (+3/+2) 4.50 eV, (+2/+1) 4.43 eV and (+1/−2) 3.96 eV below HSE06's conduction-band bottom. Not all of that study's levels are settled.", "At a charge of −2, it has 4 O at 1.92 Å, where As had 4 O at 1.68 Å. At a charge of +1, with one unpaired electron and 91% of the atoms' spin on two O, it has 4 O at 1.89 to 2.27 Å, where As had 4 O at 1.68 Å (of which 1 O is now 2.35 Å away), and lies 1.3 Å off the site, and one O atom has moved 1.5 Å off its site, and two O have formed a bond of 1.34 Å. At a charge of +3, with one unpaired electron and 89% of the atoms' spin on two O, it has 5 O at 1.84 to 2.19 Å, where As had 4 O at 1.68 Å (of which 2 O are now 2.59 to 2.82 Å away), and lies 1.8 Å off the site, and one O atom has moved 1.5 Å off its site, and two O have formed a bond of 1.33 Å.", "At a charge of +3, DD-RSH-CAM leaves a force of 2.3 eV/Å, net of any in the perfect cell, on an atom, so that state might gain up to some tenths of an eV by relaxing."]}, "run_times": {"this_property": ["Our DFT code, r²SCAN DFPT permittivity and Born charges with their ground state (12 atoms, 4×4×4 k-mesh, further k-points of its own for the field's response): 18 s on 4 vCPUs (AMD EPYC).", "Our DFT code, RPA@r²SCAN dielectric matrix at one q-point with its ground state (12 atoms, 4 k-points, 1,242 empty bands, 150 eV screening cutoff): 17 s on 16 vCPUs (AMD EPYC).", "Our DFT code, DD-RSH-CAM single point (12 atoms, 32 k-points): 13 s on 16 vCPUs (AMD EPYC).", "Our DFT code, DD-RSH-CAM's screened stand-in single point with band energies (12 atoms, 32 k-points, bands at 1 k-point): 22 s on 16 vCPUs (AMD EPYC).", "Our DFT code, r²SCAN single point (12 atoms, 4×4×4 k-mesh): 9 s on 4 vCPUs (Intel Xeon Platinum 8488C).", "Our DFT code, HSE06 single point with band energies (12 atoms, 32 k-points, bands at 1 k-point): 15 s on 16 vCPUs (AMD EPYC).", "Our DFT code, r²SCAN single point with band energies (12 atoms, 5×5×5 k-mesh, bands at 4 k-points): 7 s on 4 vCPUs (AMD EPYC).", "Our DFT code, r²SCAN DFPT Γ-point phonons, permittivity and Born charges with their ground state (12 atoms, 4×4×4 k-mesh, further k-points of its own for the field's response): 42 s on 4 vCPUs (Intel Xeon 6975P-C).", "pydefect, finite-size charge corrections, 44 runs: 2 to 5 s each on 4 vCPUs, summing to 1.8 min.", "Its runs, timed or not, include those on the perfect crystal, and the semilocal search for the defect's structures."]}}